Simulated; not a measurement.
{"series": "Ions by the loss of X from Ti(NMe2)X, in the gas", "what_changes": "the ligand X", "about": "These values are gathered from the members' own records, and the series may have further members that aren't given here. A pair of members is compared in the methods that have both. The methods disagree on it if two put it in opposite orders, each by more than any stated margin, and it's otherwise too close to tell if one is within that margin. Signs are counted likewise. A percentage is null where the mean size is within the margin. Agreement between methods doesn't show that they're right.", "quantities": [{"quantity": "the threshold at 0 K of dissociative attachment, with the electron on what is lost, in eV", "methods_and_checks": ["A threshold is the least energy that an electron has to bring for the parts at rest, with no barrier or resonance calculated, and a negative one means that the step gives out energy. Single points in PySCF, in a triple-zeta basis with diffuse functions (quadruple zeta for CCSD(T)), on ωB97X-D3(BJ) structures, with a shared spin–orbit shift and, unless the value is vertical, zero-point energy. A member may never have been made. Each ion has the lowest form that any start reached. Other isomers weren't searched for, and may lie lower. Thresholds of attachment aren't checked against measurements."], "members": [{"member": "e⁻ + TiCp(NMe2) → Ti(NMe2) + Cp⁻ (X = Cp)", "note": "The doublet of Ti(NMe2) lies too close to its quartet to be sure of its spin.", "ωB97M-V": 2.59, "PBE0-D3(BJ)": 2.52, "r²SCAN-D4": 2.51, "B2GP-PLYP-D3(BJ)": 2.62, "CCSD(T)": 2.81}, {"member": "e⁻ + TiF(NMe2) → Ti(NMe2) + F⁻ (X = F)", "note": "The doublet of Ti(NMe2) lies too close to its quartet to be sure of its spin.", "ωB97M-V": 3.17, "PBE0-D3(BJ)": 3.15, "r²SCAN-D4": 3.29, "B2GP-PLYP-D3(BJ)": 3.21, "CCSD(T)": 3.33}, {"member": "e⁻ + TiCl(NMe2) → Ti(NMe2) + Cl⁻ (X = Cl)", "note": "The doublet of Ti(NMe2) lies too close to its quartet to be sure of its spin.", "ωB97M-V": 1.56, "PBE0-D3(BJ)": 1.55, "r²SCAN-D4": 1.61, "B2GP-PLYP-D3(BJ)": 1.66, "CCSD(T)": 1.72}, {"member": "e⁻ + Ti(NH2)(NMe2) → Ti(NMe2) + NH2⁻ (X = NH2, amido)", "note": "Ti(NH2)(NMe2) keeps 1 imaginary mode, of up to 124i cm⁻¹, which pushing the atoms that way didn't remove. The doublet of Ti(NMe2) lies too close to its quartet to be sure of its spin.", "ωB97M-V": 3.38, "PBE0-D3(BJ)": 3.43, "r²SCAN-D4": 3.48, "B2GP-PLYP-D3(BJ)": 3.46, "CCSD(T)": 3.52}, {"member": "e⁻ + Ti(NMe2)2 → Ti(NMe2) + NMe2⁻ (X = NMe2, dimethylamido)", "note": "The doublet of Ti(NMe2) lies too close to its quartet to be sure of its spin.", "ωB97M-V": 2.99, "PBE0-D3(BJ)": 3.03, "r²SCAN-D4": 3.08, "B2GP-PLYP-D3(BJ)": 3.16, "CCSD(T)": 3.29}, {"member": "e⁻ + Ti(NMe2)(OH) → Ti(NMe2) + OH⁻ (X = OH, hydroxo)", "note": "The doublet of Ti(NMe2) lies too close to its quartet to be sure of its spin.", "ωB97M-V": 3.52, "PBE0-D3(BJ)": 3.51, "r²SCAN-D4": 3.59, "B2GP-PLYP-D3(BJ)": 3.57, "CCSD(T)": 3.67}], "agreement": {"margin": 0.05, "all methods": {"on_each_member's_sign": {"agree": 6, "disagree": 0}, "on_each_pair's_order": {"agree": 14, "disagree": 0, "too_close_to_tell": 1}}, "PBE0-D3(BJ) against ωB97M-V": {"on_each_member's_sign": {"agree": 6, "disagree": 0}, "on_each_pair's_order": {"agree": 15, "disagree": 0}, "mean_difference": -0.00333, "mean_absolute_difference_as_percent_of_the_mean_size": 1.2, "mean_absolute_difference_in_changes_between_members_as_percent_of_their_mean_size": 6.3}, "r²SCAN-D4 against ωB97M-V": {"on_each_member's_sign": {"agree": 6, "disagree": 0}, "on_each_pair's_order": {"agree": 15, "disagree": 0}, "mean_difference": 0.0583, "mean_absolute_difference_as_percent_of_the_mean_size": 3.0, "mean_absolute_difference_in_changes_between_members_as_percent_of_their_mean_size": 9.5}, "B2GP-PLYP-D3(BJ) against ωB97M-V": {"on_each_member's_sign": {"agree": 6, "disagree": 0}, "on_each_pair's_order": {"agree": 14, "disagree": 0, "too_close_to_tell": 1}, "mean_difference": 0.0783, "mean_absolute_difference_as_percent_of_the_mean_size": 2.7, "mean_absolute_difference_in_changes_between_members_as_percent_of_their_mean_size": 7.4}, "CCSD(T) against ωB97M-V": {"on_each_member's_sign": {"agree": 6, "disagree": 0}, "on_each_pair's_order": {"agree": 14, "disagree": 0, "too_close_to_tell": 1}, "mean_difference": 0.188, "mean_absolute_difference_as_percent_of_the_mean_size": 6.6, "mean_absolute_difference_in_changes_between_members_as_percent_of_their_mean_size": 8.2}}}, {"quantity": "the threshold at 0 K of dissociative ionisation, in eV", "methods_and_checks": ["A threshold is the least energy that an electron has to bring for the parts at rest, with no barrier or resonance calculated, and a negative one means that the step gives out energy. Single points in PySCF, in a triple-zeta basis with diffuse functions (quadruple zeta for CCSD(T)), on ωB97X-D3(BJ) structures, with a shared spin–orbit shift and, unless the value is vertical, zero-point energy. A member may never have been made. Each ion has the lowest form that any start reached. Other isomers weren't searched for, and may lie lower. The check that follows covers only the members that are marked as within it. On 16 measured thresholds of dissociative ionisation (of halomethanes, three hydrides and three carbonyls), ωB97M-V is off by a mean of 0.25 eV (2.1%), which passes the limit of 3% that was set beforehand, as do its trends."], "members": [{"member": "e⁻ + TiCp(NMe2) → Ti(NMe2)⁺ + Cp + 2 e⁻ (X = Cp)", "note": "ωB97M-V is 0.35 eV from CCSD(T) for this value, so the main value is unsure. In B2GP-PLYP-D3(BJ), Ti(NMe2)⁺ slid away from the electronic state that it started in.", "ωB97M-V": 10.18, "PBE0-D3(BJ)": 10.15, "r²SCAN-D4": 10.06, "B2GP-PLYP-D3(BJ)": 10.34, "CCSD(T)": 10.54}, {"member": "e⁻ + TiF(NMe2) → Ti(NMe2)⁺ + F + 2 e⁻ (X = F)", "note": "In B2GP-PLYP-D3(BJ), Ti(NMe2)⁺ slid away from the electronic state that it started in.", "ωB97M-V": 12.31, "PBE0-D3(BJ)": 12.27, "r²SCAN-D4": 12.44, "B2GP-PLYP-D3(BJ)": 12.45, "CCSD(T)": 12.59}, {"member": "e⁻ + TiCl(NMe2) → Ti(NMe2)⁺ + Cl + 2 e⁻ (X = Cl)", "note": "In B2GP-PLYP-D3(BJ), Ti(NMe2)⁺ slid away from the electronic state that it started in.", "ωB97M-V": 10.95, "PBE0-D3(BJ)": 10.97, "r²SCAN-D4": 11.04, "B2GP-PLYP-D3(BJ)": 11.06, "CCSD(T)": 11.15}, {"member": "e⁻ + Ti(NH2)(NMe2) → Ti(NMe2)⁺ + NH2 + 2 e⁻ (X = NH2, amido)", "note": "Ti(NH2)(NMe2) keeps 1 imaginary mode, of up to 124i cm⁻¹, which pushing the atoms that way didn't remove. In B2GP-PLYP-D3(BJ), Ti(NMe2)⁺ slid away from the electronic state that it started in.", "ωB97M-V": 9.86, "PBE0-D3(BJ)": 9.86, "r²SCAN-D4": 9.87, "B2GP-PLYP-D3(BJ)": 9.99, "CCSD(T)": 10.16}, {"member": "e⁻ + Ti(NMe2)2 → Ti(NMe2)⁺ + NMe2 + 2 e⁻ (X = NMe2, dimethylamido)", "note": "ωB97M-V is 0.45 eV from CCSD(T) for this value, so the main value is unsure. In B2GP-PLYP-D3(BJ), Ti(NMe2)⁺ slid away from the electronic state that it started in.", "ωB97M-V": 9.26, "PBE0-D3(BJ)": 9.32, "r²SCAN-D4": 9.34, "B2GP-PLYP-D3(BJ)": 9.51, "CCSD(T)": 9.72}, {"member": "e⁻ + Ti(NMe2)(OH) → Ti(NMe2)⁺ + OH + 2 e⁻ (X = OH, hydroxo)", "note": "In B2GP-PLYP-D3(BJ), Ti(NMe2)⁺ slid away from the electronic state that it started in.", "ωB97M-V": 11.03, "PBE0-D3(BJ)": 10.99, "r²SCAN-D4": 11.06, "B2GP-PLYP-D3(BJ)": 11.2, "CCSD(T)": 11.36}], "agreement": {"margin": 0.05, "all methods": {"on_each_member's_sign": {"agree": 6, "disagree": 0}, "on_each_pair's_order": {"agree": 14, "disagree": 0, "too_close_to_tell": 1}}, "PBE0-D3(BJ) against ωB97M-V": {"on_each_member's_sign": {"agree": 6, "disagree": 0}, "on_each_pair's_order": {"agree": 14, "disagree": 0, "too_close_to_tell": 1}, "mean_difference": -0.005, "mean_absolute_difference_as_percent_of_the_mean_size": 0.3, "mean_absolute_difference_in_changes_between_members_as_percent_of_their_mean_size": 3.6}, "r²SCAN-D4 against ωB97M-V": {"on_each_member's_sign": {"agree": 6, "disagree": 0}, "on_each_pair's_order": {"agree": 14, "disagree": 0, "too_close_to_tell": 1}, "mean_difference": 0.0367, "mean_absolute_difference_as_percent_of_the_mean_size": 0.7, "mean_absolute_difference_in_changes_between_members_as_percent_of_their_mean_size": 7.9}, "B2GP-PLYP-D3(BJ) against ωB97M-V": {"on_each_member's_sign": {"agree": 6, "disagree": 0}, "on_each_pair's_order": {"agree": 15, "disagree": 0}, "mean_difference": 0.16, "mean_absolute_difference_as_percent_of_the_mean_size": 1.5, "mean_absolute_difference_in_changes_between_members_as_percent_of_their_mean_size": 4.3}, "CCSD(T) against ωB97M-V": {"on_each_member's_sign": {"agree": 6, "disagree": 0}, "on_each_pair's_order": {"agree": 15, "disagree": 0}, "mean_difference": 0.322, "mean_absolute_difference_as_percent_of_the_mean_size": 3.0, "mean_absolute_difference_in_changes_between_members_as_percent_of_their_mean_size": 8.0}}}, {"quantity": "the threshold at 0 K of dissociative attachment, with the electron on what remains, in eV", "methods_and_checks": ["A threshold is the least energy that an electron has to bring for the parts at rest, with no barrier or resonance calculated, and a negative one means that the step gives out energy. Single points in PySCF, in a triple-zeta basis with diffuse functions (quadruple zeta for CCSD(T)), on ωB97X-D3(BJ) structures, with a shared spin–orbit shift and, unless the value is vertical, zero-point energy. A member may never have been made. Each ion has the lowest form that any start reached. Other isomers weren't searched for, and may lie lower. Thresholds of attachment aren't checked against measurements."], "members": [{"member": "e⁻ + TiCp(NMe2) → Ti(NMe2)⁻ + Cp (X = Cp)", "ωB97M-V": 3.6, "PBE0-D3(BJ)": 3.69, "r²SCAN-D4": 3.72, "B2GP-PLYP-D3(BJ)": 3.77, "CCSD(T)": 3.76}, {"member": "e⁻ + TiF(NMe2) → Ti(NMe2)⁻ + F (X = F)", "ωB97M-V": 5.73, "PBE0-D3(BJ)": 5.81, "r²SCAN-D4": 6.1, "B2GP-PLYP-D3(BJ)": 5.88, "CCSD(T)": 5.81}, {"member": "e⁻ + TiCl(NMe2) → Ti(NMe2)⁻ + Cl (X = Cl)", "ωB97M-V": 4.37, "PBE0-D3(BJ)": 4.51, "r²SCAN-D4": 4.7, "B2GP-PLYP-D3(BJ)": 4.48, "CCSD(T)": 4.37}, {"member": "e⁻ + Ti(NH2)(NMe2) → Ti(NMe2)⁻ + NH2 (X = NH2, amido)", "note": "Ti(NH2)(NMe2) keeps 1 imaginary mode, of up to 124i cm⁻¹, which pushing the atoms that way didn't remove.", "ωB97M-V": 3.28, "PBE0-D3(BJ)": 3.4, "r²SCAN-D4": 3.53, "B2GP-PLYP-D3(BJ)": 3.42, "CCSD(T)": 3.38}, {"member": "e⁻ + Ti(NMe2)2 → Ti(NMe2)⁻ + NMe2 (X = NMe2, dimethylamido)", "ωB97M-V": 2.69, "PBE0-D3(BJ)": 2.86, "r²SCAN-D4": 3.0, "B2GP-PLYP-D3(BJ)": 2.93, "CCSD(T)": 2.94}, {"member": "e⁻ + Ti(NMe2)(OH) → Ti(NMe2)⁻ + OH (X = OH, hydroxo)", "ωB97M-V": 4.45, "PBE0-D3(BJ)": 4.53, "r²SCAN-D4": 4.72, "B2GP-PLYP-D3(BJ)": 4.63, "CCSD(T)": 4.58}], "agreement": {"margin": 0.05, "all methods": {"on_each_member's_sign": {"agree": 6, "disagree": 0}, "on_each_pair's_order": {"agree": 14, "disagree": 0, "too_close_to_tell": 1}}, "PBE0-D3(BJ) against ωB97M-V": {"on_each_member's_sign": {"agree": 6, "disagree": 0}, "on_each_pair's_order": {"agree": 14, "disagree": 0, "too_close_to_tell": 1}, "mean_difference": 0.113, "mean_absolute_difference_as_percent_of_the_mean_size": 2.8, "mean_absolute_difference_in_changes_between_members_as_percent_of_their_mean_size": 3.4}, "r²SCAN-D4 against ωB97M-V": {"on_each_member's_sign": {"agree": 6, "disagree": 0}, "on_each_pair's_order": {"agree": 14, "disagree": 0, "too_close_to_tell": 1}, "mean_difference": 0.275, "mean_absolute_difference_as_percent_of_the_mean_size": 6.8, "mean_absolute_difference_in_changes_between_members_as_percent_of_their_mean_size": 7.9}, "B2GP-PLYP-D3(BJ) against ωB97M-V": {"on_each_member's_sign": {"agree": 6, "disagree": 0}, "on_each_pair's_order": {"agree": 15, "disagree": 0}, "mean_difference": 0.165, "mean_absolute_difference_as_percent_of_the_mean_size": 4.1, "mean_absolute_difference_in_changes_between_members_as_percent_of_their_mean_size": 4.1}, "CCSD(T) against ωB97M-V": {"on_each_member's_sign": {"agree": 6, "disagree": 0}, "on_each_pair's_order": {"agree": 15, "disagree": 0}, "mean_difference": 0.12, "mean_absolute_difference_as_percent_of_the_mean_size": 3.0, "mean_absolute_difference_in_changes_between_members_as_percent_of_their_mean_size": 7.8}}}]}